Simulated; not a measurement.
{"fragment": "Rh(acac)(CO)", "formula": "RhC6H7O3", "abbreviations": {"acac": "acetylacetonate, C5H7O2"}, "face": "Rh(211)", "about": "Part of a network of reactions for the thermal atomic layer deposition of Rh on itself. The slab was cut from the crystal at rev-vdW-DF2's lattice (a = 3.811 Å), and is 8.4 Å thick, with its lowest 50% of atoms held. It has (111) terraces three atoms wide, between (100) steps. In rev-vdW-DF2's tests of this slab with Cl, CO and an adatom, a finer k-mesh than the energies' moved an energy of adsorption by up to 0.02 eV (1.3%), a wider cell (where the site was the same) by 0.006 eV (0.4%), and more held layers by 0.03 eV (1.7%), where the percentages are of those energies' mean size. The clean slab has no moment in rev-vdW-DF2, but r²SCAN+rVV10 has a magnetic state that is 2 meV an atom lower, which isn't used.", "method": "Plane-wave PAW DFT. rev-vdW-DF2 made the structures and vibrations, from starts that learned potentials proposed, and r²SCAN+rVV10, optB88-vdW and RPBE are single points on those structures. optB88-vdW is close kin to rev-vdW-DF2, so their agreement shows little, and RPBE has no dispersion, so it binds large fragments too weakly. A star marks what is adsorbed. Each fragment is alone in its cell on a clean face, where a film that grows is crowded and rough. Energies are electronic, with no zero-point energy unless they say so. The slab is Rh120, with its lowest 60 atoms held, in a cell of 1.78 nm² by 25 Å, with a dipole correction. Its k-mesh is 2×2 shifted for structures and 2×2 shifted for energies, which are extrapolated from a Gaussian smearing of 0.2 eV. Each energy had a search for lower electronic states. rev-vdW-DF2's also tested for a magnet, and the other methods have spin only where it found one. Free molecules and solids were relaxed in rev-vdW-DF2 too, in cells and meshes of their own, and each method has one cutoff for them and the slab. Atoms count as bonded within 1.22 times the sum of their covalent radii plus 0.1 Å, and hollows of different stacking aren't told apart. Wavenumbers are with the slab held still, so by the reduced mass the stretch of a bond to one of its atoms is too low, by up to about half where that atom is much the lighter.", "search": "The learned potential PET-MAD relaxed 112 starts, which were made by docking it at random sites. It then tried 96 changes to the lowest. Another learned potential relaxed 144 more starts. DFT relaxed 4 of the proposed structures.", "known_errors": ["Against 9 binding energies of H, O and small molecules on Ru, Rh and Ir, derived from measurements, the mean absolute error was 0.33 eV (29% of the mean size) in rev-vdW-DF2, 0.49 (43%) in r²SCAN+rVV10, 0.33 (29%) in optB88-vdW and 0.29 (25%) in RPBE. In rev-vdW-DF2, all of them were too strong. RPBE's error is mostly that of NH₃ and two alkanes, which it binds too weakly or not at all. In rev-vdW-DF2, 7 differences between them of over 0.2 eV (0.61 on average) were 25% off, and 100% had the right sign. So rev-vdW-DF2 missed our pass mark (0.2 eV and 25%, with differences under 50% off and 85% right in sign). Trends between faces are barely tested. No measured case had a halogen, a precursor or a large ligand, or was on Mo or a compound.", "In all 26 whole reactions that were checked against tabulated enthalpies (of metal halides, carbonyls and RuO₄), all four methods put the way from the gaseous precursor to the film too far uphill, by a mean 1.6 to 1.9 eV a molecule (47% to 57% of the mean size). Their spread doesn't show this error, and how it's shared among the steps is unknown.", "A random 75 early fragments were searched again, about three times as hard and from another seed. In rev-vdW-DF2 that found a state over 0.1 eV lower (3% of a mean formation energy) in 6 of them, by at most 0.8 eV. The larger ones among them had had about 50 to 65 starts on PET-MAD, where later ones have 112."], "first_starts_that_became_something_else_on_PET-MAD": {"Rh(CH3C(O)CHC(CH3)OCO)*": 1, "Rh(CH3C(O)CC(CH3)O)(CO)* + H*": 1, "Rh(acac)* + CO*": 1}, "formation_energy_eV": {"reaction": "Rh(solid) + 6 CH4(g) + 3 H2O(g) → Rh(acac)(CO)* + 11.5 H2(g)", "rev-vdW-DF2": 4.77, "r²SCAN+rVV10": 5.25, "optB88-vdW": 4.51, "RPBE": 7.38, "range": "2.87 eV, 52% of their mean size (0.74 eV without RPBE)", "signs": "agree"}, "in_rev-vdW-DF2": {"bonded": "Rh to 5 Rh; C to 1 Rh (×3); O to 1 Rh", "bonds_to_the_slab_Å": {"Rh1–Rh(s)": [2.62, 2.68, 2.68, 2.69, 2.73], "C6–Rh(s)": [2.32], "O7–Rh(s)": [2.0], "C8–Rh(s)": [2.19], "C16–Rh(s)": [2.0]}, "own_bonds_Å": {"C2–C6": 1.51, "C6–O7": 1.32, "C6–C8": 1.45, "C8–C10": 1.45, "C10–C11": 1.51, "Rh1–O15": 2.14, "C10–O15": 1.27, "Rh1–C16": 1.97, "C16–O17": 1.18}, "bader_charge_e": -0.5, "bader_charges_e": {"Rh1": 0.29, "C2": 0.02, "C6": 0.63, "O7": -1.01, "C8": -0.11, "C10": 0.82, "C11": -0.01, "O15": -1.1, "C16": 0.82, "O17": -1.07}, "work_function_eV": {"clean": 5.14, "with_it": 5.02}, "d_band_centre_of_the_bonded_atoms_when_clean_eV": -1.72, "largest_move_of_a_slab_atom_Å": 0.1, "wavenumbers_cm-1": "25 53 68 76 85 96 102 109 129 137 164 176 190 240 295 324 337 353 368 386 393 481 515 577 610 816 864 889 966 985 988 995 1150 1184 1287 1333 1344 1381 1403 1410 1418 1423 1462 1803 2921 2929 2976 2992 3029 3033 3047", "poses_and_their_eV_above_it_on_the_structures_mesh": [["Rh to 5 Rh; C to 1 Rh (×3); O to 1 Rh", 0.0], ["Rh to 5 Rh; C to 1 Rh (×3); O to 1 Rh", 0.22], ["Rh to 5 Rh; C to 2 Rh; C to 1 Rh (×2)", 0.31], ["Rh to 3 Rh; C to 1 Rh (×3); C to 2 Rh", 0.46]], "structure_Å": "Rh1 0.00 0.00 0.86; C2 6.25 0.61 2.54; H3 6.80 1.33 1.93; H4 6.73 -0.37 2.46; H5 6.30 0.95 3.59; C6 4.80 0.57 2.12; O7 4.20 1.74 2.01; C8 4.08 -0.68 2.22; H9 4.67 -1.51 2.63; C10 2.65 -0.91 2.25; C11 2.16 -2.29 2.62; H12 1.72 -2.23 3.63; H13 1.35 -2.59 1.93; H14 2.95 -3.05 2.62; O15 1.80 0.00 2.02; C16 -1.42 0.98 1.82; O17 -1.60 1.47 2.88; Rh(s) -0.21 1.30 -1.40; Rh(s) 0.36 -1.38 -1.42; Rh(s) 2.19 0.40 -0.71; Rh(s) -2.42 0.86 0.10; Rh(s) -1.80 -1.80 0.03; Rh(s) 4.59 -0.53 0.09; Rh(s) 4.05 2.14 0.06"}, "run_times": ["a search for a fragment's poses with the learned potential PET-MAD (137 atoms): 1,156 s on 16 vCPUs (AMD EPYC).", "relaxations with a learned potential, and not DFT (137 atoms): 22 s on one shared H100.", "rev-vdW-DF2 relaxation of a slab, 5 runs (120 to 137 atoms): 124 to 1,167 s each on 16 vCPUs (AMD EPYC, Intel Xeon).", "rev-vdW-DF2 single point on a slab, with a search for lower electronic states, 3 runs (120 to 137 atoms): 351 to 678 s each on 16 vCPUs (AMD EPYC, Intel Xeon).", "r²SCAN+rVV10 single point on a slab, with a search for lower electronic states, 2 runs (120 to 137 atoms): 295 to 298 s each on 16 vCPUs (AMD EPYC).", "optB88-vdW single point on a slab, with a search for lower electronic states, 2 runs (120 to 137 atoms): 85 to 132 s each on 16 vCPUs (AMD EPYC).", "RPBE single point on a slab, with a search for lower electronic states, 2 runs (120 to 137 atoms): 78 to 174 s each on 16 vCPUs (AMD EPYC, Intel Xeon).", "rev-vdW-DF2 force constants of an adsorbate by finite differences in the DFT code, 3 runs (137 atoms): 1,748 to 6,800 s each on 16 vCPUs (AMD EPYC, Intel Xeon)."]}